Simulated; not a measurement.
{"formula": "CuInHfSe3", "space_group": "Cmcm", "property": "Bader charges", "method": {"name": "r²SCAN, with Bader's analysis of the density", "program": "our DFT code", "known_error": "In our tests on over 100 crystals, our DFT code's and VASP's mean charges of an element differed by 0.01 e in the median, and by about 0.3 e at most, in perchlorates, where our DFT code's match a calculation with all the electrons."}, "notes": ["A Bader charge is not an oxidation state: in a salt it's usually smaller, and in an alloy it also counts how the atoms share the space.", "Our own script averages the atoms' charges, and gives any maximum of the density on a bond between two like atoms of a non-metal or metalloid to those atoms.", "The values leave out spin–orbit coupling.", "The remaining notes are on the crystal's structure and ground state.", "r²SCAN puts Cu's and Ag's filled d levels too high, so such a compound's gap is typically 0.6 to 1.1 eV too narrow, and can close."], "structure": {"cell": {"a": 3.826, "b": 14.474, "c": 10.104}, "sites": [["Cu", "4c", 0, 0.4624, 0.25], ["In", "4c", 0, 0.747, 0.25], ["Hf", "4a", 0, 0, 0], ["Se", "4c", 0, 0.0669, 0.25], ["Se", "8f", 0, 0.3731, 0.0497]], "relaxed_in": "r²SCAN", "starting_structure": "a calculated one from the Open Quantum Materials Database"}, "values": {"mean_charges_e": {"Cu": 0.32, "In": 0.71, "Hf": 2.06, "Se": -1.03}, "mean_basin_volumes_Å3": {"Cu": 13.3, "In": 26.8, "Hf": 13.3, "Se": 28.8}}, "ground_state": {"method": "r²SCAN", "program": "our DFT code", "energy_above_hull_meV_per_atom": 74, "magnetic_order": "none"}, "run_times": {"this_property": ["Our DFT code, r²SCAN single point with Bader charges (12 atoms, 144 k-points): 39 s on 4 vCPUs (AMD EPYC)."]}}